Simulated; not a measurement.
{"formula": "YVO4", "space_group": "I4_1/a", "property": "surface energy and band edges", "of": {"face": "(1 0 1)", "termination": "Y, with O at 0.11 Å beneath it as cut"}, "method": {"name": "r²SCAN on a slab, with HSE06 for the band edges that are marked so", "program": "dft", "known_error": "In our tests on ten faces, ionisation energies were on average 0.4 eV off in HSE06 and 0.8 in r²SCAN, and up to 1.1 and 1.7 too low (MgO), and seven faces' affinities 0.3 and 0.4 eV off on average, and up to 0.9 and 1.2; the surface energy is untested."}, "notes": ["The cut breaks 19.4 Y–O (2.35 to 2.38 Å) bonds per nm², for the two new faces together.", "The slab is bare and stoichiometric. A learned potential (PET-OMat) chose its cut and starting positions, from which r²SCAN relaxed it, with its middle held. A reconstruction may have been missed.", "The remaining notes are on the crystal's structure and ground state.", "A real form can lie above another if it is made at high pressure or temperature. DFT can also misrank two forms, as r²SCAN puts rutile above anatase, and hcp Co above bcc.", "In our tests on thirteen oxides of pentavalent V, the gap in r²SCAN was from 13% narrower than the measured one to 30% wider, and more often wider."], "structure": {"origin_choice": 2, "cell": {"a": 5.028, "c": 11.203}, "sites": [["Y", "4a", 0, 0.25, 0.125], ["V", "4b", 0, 0.25, 0.625], ["O", "16f", 0.1446, 0.0034, 0.2946]], "relaxed_in": "r²SCAN", "starting_structure": "a calculated one from the Materials Project", "slab": {"atoms": 60, "thickness_A": 22.9, "surface_cell": {"a": 5.03, "b": 6.63, "gamma": 112.3}}}, "values": {"surface_energy_J_per_m2": 1.1, "ionisation_energy_eV": 6.13, "electron_affinity_eV": 2.96, "ionisation_energy_hse06_eV": 6.86, "electron_affinity_hse06_eV": 2.46, "gap_at_face_eV": 3.18, "tensile_surface_stress_averaged_over_directions_N_per_m": -0.1, "outer_atoms_move_out_from_slab_middle_A": {"Y": -0.35}}, "ground_state": {"method": "r²SCAN", "program": "dft", "energy_above_hull_meV_per_atom": 24, "magnetic_order": "none"}, "notes_on_the_results": {"notes": ["The remaining notes are on the crystal's structure and ground state.", "The crystal lies 24 meV per atom above another structure of this formula, a measured one (COD 9009764) in space group I4_1/amd."]}, "run_times": {"this_property": ["The learned potential PET-OMat, first guess at the structure, which DFT may not use (12 atoms): 9 s on 4 vCPUs (AMD EPYC).", "The learned potential PET-OMat, screening and relaxations of candidate slabs, 3 runs (at most 128 atoms): from 1.7 min (1 face) to 12 min (12 faces) on 16 vCPUs (AMD EPYC), summing to 16 min.", "r²SCAN relaxation in a fixed cell, 6 runs (cell with vacuum): from 8 s (36 atoms, 12 k-points, 6 steps) to 28 s (72 atoms, 9 k-points, 6 steps) on 16 vCPUs (AMD EPYC), summing to 97 s.", "r²SCAN single point, 8 runs: from 9 s (12 atoms, 80 k-points) to 29 s (36 atoms, 16 k-points, cell with vacuum) on 4 vCPUs (AMD EPYC), summing to 2.2 min.", "r²SCAN single point, 4 runs (cell with vacuum): from 12 s (36 atoms, 16 k-points) to 33 s (72 atoms, 12 k-points) on 16 vCPUs (AMD EPYC), summing to 81 s.", "r²SCAN single point with band energies, 3 runs (cell with vacuum): from 22 s (36 atoms, 16 k-points, bands at 38 k-points) to 53 s (72 atoms, 12 k-points, bands at 20 k-points) on 16 vCPUs (AMD EPYC), summing to 2.0 min.", "r²SCAN single point with band energies, 2 runs (12 atoms, bands at 1 k-point): 5 s (32 k-points) and 5 s (4×4×4 k-mesh) on 4 vCPUs (AMD EPYC).", "HSE06 single point with band energies (12 atoms, 32 k-points, bands at 2 k-points): 11 s on 16 vCPUs (AMD EPYC).", "HSE06 single point, 3 runs (cell with vacuum): from 89 s (24 atoms, 9 k-points) to 11 min (48 atoms, 4 k-points) on 16 vCPUs (AMD EPYC), summing to 17 min.", "Together these used 10 vCPU-hours.", "These runs were for 3 cuts of its faces together."]}}